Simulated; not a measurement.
{"formula": "CaPa2Se6", "space_group": "C2/m", "property": "Bader charges", "method": {"name": "r²SCAN+rVV10, with Bader's analysis of the density", "program": "our DFT code", "known_error": "In our tests on over 100 crystals, our DFT code's and VASP's mean charges of an element differed by 0.01 e in the median, and by about 0.3 e at most, in perchlorates, where our DFT code's match a calculation with all the electrons."}, "notes": ["A Bader charge is not an oxidation state: in a salt it's usually smaller, and in an alloy it also counts how the atoms share the space.", "Our own script averages the atoms' charges, and gives any maximum of the density on a bond between two like atoms of a non-metal or metalloid to those atoms.", "The values leave out spin–orbit coupling.", "The remaining notes are on the crystal's structure and ground state.", "Few compounds of Pa have been made, so a missing competing phase is likelier than usual.", "The gap in r²SCAN+rVV10 is typically 20 to 30% too narrow, by our tests.", "With spin–orbit coupling a gap in r²SCAN+rVV10 is usually too narrow, so it needn't be nearer the real one than the gap without."], "structure": {"cell": {"a": 7.251, "b": 12.308, "c": 7.287, "beta": 114.87}, "sites": [["Ca", "2a", 0, 0, 0], ["Pa", "4h", 0, 0.1684, 0.5], ["Se", "4i", 0.2254, 0, 0.7467], ["Se", "8j", 0.2224, 0.1782, 0.2711]], "relaxed_in": "r²SCAN+rVV10", "starting_structure": "a calculated one from the Alexandria database"}, "values": {"mean_charges_e": {"Ca": 1.51, "Pa": 2.18, "Se": -0.98}, "mean_basin_volumes_Å3": {"Ca": 14.3, "Pa": 20.0, "Se": 39.6}}, "ground_state": {"method": "r²SCAN+rVV10", "program": "our DFT code", "energy_above_hull_meV_per_atom": 61, "magnetic_order": "none"}, "notes_on_the_results": {"notes": ["The remaining notes are on the crystal's structure and ground state.", "Another structure of this formula, one built by analogy with a form of InPa₂Se₆, in space group C2/m too but with its atoms arranged differently, lies 51 meV per atom below the crystal."]}, "run_times": {"this_property": ["Our DFT code, r²SCAN+rVV10 single point with Bader charges (9 atoms, 135 k-points): 62 s on 4 vCPUs (Intel Xeon)."]}}